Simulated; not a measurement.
{"property": "energy of a planar fault", "host": "Al", "host_structure": "fcc", "fault": "extrinsic stacking fault on (1 1 1)", "series": ["The extrinsic stacking fault on (1 1 1) in fcc crystals", "Planar faults in fcc Al"], "definition": "The energy is the excess over the perfect crystal, for each unit of the fault's area.", "method": "r²SCAN, with plane waves and PAW, in a periodic cell of 10 atoms with no vacuum, and one fault in its 23 Å. The stacking defines the structure, so none was searched for. The atoms and the cell relaxed along the normal, keeping the threefold symmetry. The plane waves faded out smoothly about a cutoff of 300 eV, with Gaussian smearing of 0.2 eV, and energies are taken to zero width. The k-mesh was 39×39×5, shifted off Γ. The DFT code's search for lower electronic states ran on each final structure, and included magnetic ones. PBEsol, RPBE and LDA repeated it as single points on r²SCAN's structures, at 300, 300 and 300 eV. The structures were scaled by 1.005 for PBEsol, 1.018 for RPBE and 0.997 for LDA, which brings the pure host to that functional's own volume. There is no spin–orbit coupling, and no vibration or temperature. Neighbours are listed out to 3.45 Å, or to 1.22 times the nearest one's distance if that is more.", "known_errors": "Against measured intrinsic faults in eight fcc metals, three of them from compilations, the median error was 7% (11 mJ/m²) in r²SCAN, 9% in PBEsol and 21% in RPBE. Other stackings weren't checked, nor any hcp metal but Co. Cells half as long again moved 14 faults' energies by 1.2 mJ/m² (0.5%) on average, and at most by 9 (2.5%). A metal's expansion is an estimate, corrected by its leftover stress and a guessed stiffness, and can differ by 0.05 Å from its relaxed structure's.", "fault_energy_mJ_per_m2": {"r2SCAN": 145, "PBEsol": 120, "RPBE": 113, "LDA": 126}, "agreement": "The methods agree on the sign. They span 32, or 25% of their mean size.", "at_the_fault_r2SCAN": {"energy_for_each_cell_of_the_plane_meV": 62.5, "area_of_that_cell_ang2": 6.91, "expansion_along_the_normal_ang": 0.04, "before_relaxing_mJ_per_m2": 147, "layers_by_cubic_or_hexagonal_stacking": "cccchchccc", "nearest_inequivalent_atoms": [{"element": "Al", "height_ang": -4.64, "stacking": "cubic", "neighbours_ang": "3 Al at 2.819, 6 Al at 2.825, 3 Al at 2.837"}, {"element": "Al", "height_ang": -2.32, "stacking": "hexagonal", "neighbours_ang": "6 Al at 2.825, 3 Al at 2.832, 3 Al at 2.837"}, {"element": "Al", "height_ang": 0.0, "stacking": "cubic", "neighbours_ang": "6 Al at 2.825, 6 Al at 2.832"}]}, "perfect_crystal_r2SCAN": {"space_group": "Fm-3m (225)", "unstrained_cell_to_which_the_indices_refer": {"a_ang": 3.995, "b_ang": 3.995, "c_ang": 3.995, "alpha": 90.0, "beta": 90.0, "gamma": 90.0}, "bulk_modulus_at_fixed_shape_and_sites_GPa": 92, "atoms": [{"element": "Al", "neighbours_ang": "12 Al at 2.825"}]}, "structure_r2SCAN": {"space_group": "P-3m1 (164)", "cell_ang": [[2.825, 0.0, 0.0], [1.412, 2.446, 0.0], [0.0, 0.0, 23.101]], "atoms_ang": ["Al 0.000 0.000 -0.016", "Al 2.825 1.631 2.290", "Al 1.412 0.815 4.599", "Al 0.000 0.000 6.898", "Al 2.825 1.631 9.219", "Al 0.000 0.000 11.534", "Al 1.412 0.815 13.850", "Al 0.000 0.000 16.171", "Al 2.825 1.631 18.470", "Al 1.412 0.815 20.778"]}, "run_times": ["r²SCAN relaxation of the perfect crystal, in the DFT code (1 atoms): 9 s on 8 vCPUs (AMD EPYC).", "r²SCAN relaxation of a fault, with single points of it and of the perfect crystal, in the DFT code (10 atoms): 91 s on 16 vCPUs (Intel Xeon 6975P-C).", "PBEsol search for the perfect crystal's volume, in the DFT code (1 atoms): 4 s on 8 vCPUs (AMD EPYC).", "PBEsol single points on r²SCAN's structures, in the DFT code (10 atoms): 52 s on 16 vCPUs (Intel Xeon Platinum 8488C).", "RPBE search for the perfect crystal's volume, in the DFT code (1 atoms): 5 s on 8 vCPUs (AMD EPYC).", "RPBE single points on r²SCAN's structures, in the DFT code (10 atoms): 43 s on 16 vCPUs (AMD EPYC 9755).", "LDA search for the perfect crystal's volume, in the DFT code (1 atoms): 4 s on 8 vCPUs (AMD EPYC).", "LDA single points on r²SCAN's structures, in the DFT code (10 atoms): 36 s on 16 vCPUs (Intel Xeon 6975P-C)."]}